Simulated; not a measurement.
{"formula": "CaAg4Ga", "space_group": "F-43m", "property": "relaxed structure and formation energy", "method": {"name": "r²SCAN", "program": "dft", "known_error": "On alloys and other crystals with few anions or none in our tests, it missed measured formation enthalpies by 0.05 eV per atom and volumes by 1.5% on average. Its competing phases and elements may have used any of our builds. Put on one zero, their energies agreed within 0.13 meV per atom in nine of ten, but about one magnetic run in fifty ended in another state."}, "notes": ["A learned potential took the relaxation's first steps, and DFT finished it. No distortion of lower symmetry was looked for, except any that an order of spins or orbitals brings, so the crystal may be unstable against one.", "The hull is built from a list of measured and predicted phases of these elements, in the same method. Most of those were relaxed by a learned potential and then loosely by DFT, which in a few left the potential's cell as it was.", "In our tests the cohesive energies of 22 transition metals missed by 0.4 eV per atom on average, and a compound carries its elements' errors in proportion.", "The states at the Fermi level are averaged over about 0.1 eV.", "The formation energy is relative to fcc Ca, fcc Ag and α-Ga.", "Our list of phases has no other structure of this formula, so none was compared."], "structure": {"cell": {"a": 7.814}, "sites": [["Ca", "4a", 0, 0, 0], ["Ag", "16e", 0.6247, 0.6247, 0.6247], ["Ga", "4c", 0.25, 0.25, 0.25]], "relaxed_in": "r²SCAN", "before_relaxation": {"source": "a calculated one from the Alexandria database", "space_group": "F-43m", "cell": {"a": 7.927}, "sites": [["Ca", "4a", 0, 0, 0], ["Ag", "16e", 0.6249, 0.6249, 0.6249], ["Ga", "4c", 0.25, 0.25, 0.25]]}}, "values": {"formation_energy_eV_per_atom": -0.125, "energy_above_hull_meV_per_atom": 107, "cohesive_energy_eV_per_atom": 2.86, "band_gap_eV": 0.0, "states_at_fermi_level_per_eV_per_atom": 0.41, "unenhanced_sommerfeld_coefficient_mJ_per_K2_per_mol_of_atoms": 0.96, "density_g_per_cm3": 7.54, "volume_Å3_per_atom": 19.88, "magnetic_order": "none", "dimensions_of_bonding": 3, "is_polar": false, "nearest_neighbours_Å": {"Ag–Ag": 2.76, "Ag–Ga": 3.24, "Ca–Ag": 3.24}, "neighbours": {"Ca": "12 Ag at 3.24 Å and 4 Ga at 3.38 Å", "Ag": "6 Ag (3 at 2.76 and 3 at 2.77 Å), 3 Ga at 3.24 Å and 3 Ca at 3.24 Å [icosahedron]", "Ga": "12 Ag at 3.24 Å and 4 Ca at 3.38 Å"}, "lowest_mixture_of_other_formulas": [{"formula": "Ca2Ag7", "space_group": "Cmcm", "share_of_atoms": 0.375, "formation_energy_eV_per_atom": -0.218, "structure_is_from": "the Materials Project"}, {"formula": "Ag", "share_of_atoms": 0.375}, {"formula": "CaGa2", "space_group": "P6_3/mmc", "share_of_atoms": 0.25, "formation_energy_eV_per_atom": -0.601, "structure_is_from": "the Materials Project"}], "energy_above_that_mixture_meV_per_atom": 107}, "notes_on_the_results": {"notes": ["No lower state came from starting with parallel or opposed spins. The first, coarse run had moments, which died in the relaxation."]}, "run_times": {"relaxation_and_ground_state": ["The learned potential PET-MAD, first guess at the structure, which DFT may not use (6 atoms): 10 s on 4 vCPUs (AMD EPYC).", "r²SCAN single point, 9 runs: from 6 s (6 atoms, 7×7×7 k-mesh, light settings) to 78 s (12 atoms, 216 k-points, spin-polarised, light settings) on 4 vCPUs (Intel Xeon), summing to 3.0 min.", "r²SCAN single point (12 atoms, 256 k-points, spin-polarised, light settings): 24 s on 16 vCPUs (Intel Xeon).", "r²SCAN relaxation, 2 runs (6 atoms, 7×7×7 k-mesh, spin-polarised, 4 steps): 20 to 28 s each on 4 vCPUs (Intel Xeon).", "r²SCAN single point with band energies (6 atoms, 7×7×7 k-mesh, bands at 72 k-points): 35 s on 4 vCPUs (Intel Xeon).", "Together these used 25 vCPU-minutes."]}}